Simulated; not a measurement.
{"formula": "HfIrAl5", "space_group": "P4/mmm", "property": "Bader charges", "method": {"name": "r²SCAN, with Bader's analysis of the density", "program": "our DFT code", "known_error": "In our tests on over 100 crystals, our DFT code's and VASP's mean charges of an element differed by 0.01 e in the median, and by about 0.3 e at most, in perchlorates, where our DFT code's match a calculation with all the electrons."}, "notes": ["Sites are numbered by element in the order of the structure's list, and are given only where an element's atoms differ by 0.05 e or more.", "A Bader charge is not an oxidation state: in a salt it's usually smaller, and in an alloy it also counts how the atoms share the space.", "Our own script averages the atoms' charges, and gives any maximum of the density on a bond between two like atoms of a non-metal or metalloid to those atoms.", "Electrons between the atoms, as in an electride, count as an atom's unless the density has a maximum there.", "The values leave out spin–orbit coupling."], "values": {"mean_charges_e": {"Hf": 0.94, "Ir": -5.05, "Al": 0.82}, "charges_of_unlike_sites_e": {"Al1": -0.48, "Al2": 1.15}, "mean_basin_volumes_Å3": {"Hf": 16.5, "Ir": 39.3, "Al": 12.4}}, "structure": {"cell": {"a": 4.186, "c": 6.714}, "sites": [["Hf", "1a", 0, 0, 0], ["Ir", "1b", 0, 0, 0.5], ["Al", "1c", 0.5, 0.5, 0], ["Al", "4i", 0, 0.5, 0.2966]], "relaxed_in": "r²SCAN", "starting_structure": "a calculated one from the Alexandria database"}, "ground_state": {"method": "r²SCAN", "program": "our DFT code", "energy_above_hull_meV_per_atom": 29, "magnetic_order": "none"}, "run_times": {"this_property": ["Our DFT code, r²SCAN single point with Bader charges (7 atoms, 720 k-points): 30 s on 4 vCPUs (AMD EPYC)."]}}